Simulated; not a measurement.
{"formula": "Sr2Ir3AgGa4", "space_group": "P-4m2", "property": "Bader charges", "method": {"name": "r²SCAN, with Bader's analysis of the density", "program": "our DFT code", "known_error": "In our tests on over 100 crystals, our DFT code's and VASP's mean charges of an element differed by 0.01 e in the median, and by about 0.3 e at most, in perchlorates, where our DFT code's match a calculation with all the electrons."}, "notes": ["Sites are numbered by element in the order of the structure's list, and are given only where an element's atoms differ by 0.05 e or more.", "A Bader charge is not an oxidation state: in a salt it's usually smaller, and in an alloy it also counts how the atoms share the space.", "Our own script averages the atoms' charges, and gives any maximum of the density on a bond between two like atoms of a non-metal or metalloid to those atoms.", "Electrons between the atoms, as in an electride, count as an atom's unless the density has a maximum there.", "The values leave out spin–orbit coupling."], "structure": {"cell": {"a": 4.36, "c": 10.276}, "sites": [["Sr", "2g", 0, 0.5, 0.2523], ["Ir", "1a", 0, 0, 0], ["Ir", "2g", 0, 0.5, 0.626], ["Ag", "1b", 0.5, 0.5, 0], ["Ga", "1c", 0.5, 0.5, 0.5], ["Ga", "1d", 0, 0, 0.5], ["Ga", "2g", 0, 0.5, 0.869]], "relaxed_in": "r²SCAN", "starting_structure": "a calculated one from the Alexandria database"}, "values": {"mean_charges_e": {"Sr": 1.42, "Ir": -1.34, "Ag": -0.32, "Ga": 0.38}, "charges_of_unlike_sites_e": {"Ir1": -1.15, "Ir2": -1.43, "Ga1": 0.46, "Ga2": 0.48, "Ga3": 0.28}, "mean_basin_volumes_Å3": {"Sr": 17.6, "Ir": 26.5, "Ag": 20.0, "Ga": 15.2}}, "ground_state": {"method": "r²SCAN", "program": "our DFT code", "energy_above_hull_meV_per_atom": 58, "magnetic_order": "none"}, "run_times": {"this_property": ["Our DFT code, r²SCAN single point with Bader charges (10 atoms, 432 k-points): 35 s on 4 vCPUs (AMD EPYC)."]}}